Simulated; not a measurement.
{"material": "amorphous GeZnO₃ on 4H-SiC", "family": "amorphous insulators on GaN and silicon carbide", "design": {"channel": "4H-SiC", "host": "Ge", "guest": "Zn", "share": 0.5, "nitrogen": 0}, "what": "one cell of amorphous GeZnO₃", "formula": "Zn25Ge25O75", "method": "Quenched from the melt with the learned potential PET-MAD, which also gave the vibrations, and relaxed with its cell in r²SCAN (our DFT code). The gap with vibrations is from one snapshot, so its difference from the gap at rest is noisy. A gap is at Γ. It passes over one filled level for every 20 anions, and up to as many empty ones that are spread over fewer than ten atoms. The optical permittivity is from r²SCAN in VASP.", "check_against_measurements": {"summary": "Barriers for holes were compared with 18 photoemission values from three groups, mostly of simple oxides on GaN. A change of insulator within one group's values was 0.63 eV off, against 1.03 eV for predicting no change, but among the metal oxides alone it was hardly better than predicting no change. Barriers for electrons failed the same check (1.6 eV off, no better than no change), and oxynitrides, the interface's own dipole and the other properties are unchecked.", "properties": {"barrier for holes": {"bar": "missed, with an error in a change of 0.63 eV, where 0.5 was allowed and predicting no change gives 1.03", "least_change_taken_as_resolved": "0.65 eV"}}, "failed": {"barrier for electrons": "an error in a change of 1.63 eV, against a bar of 0.50 and 1.60 for predicting no change"}}, "known_limit": "Against 12 measured cases on GaN and SiC, ten of this method's conduction edges were within about 0.8 eV, as often high as low. MgO's was about 3 eV too low, and that of an oxide of Al and Ti 1.5 eV too high. So a change in the barrier for electrons between insulators was no better than predicting none.", "caveats": ["By our own rule, a cell is partly crystallised if its cations' strongest Bragg peak is over half a perfect crystal's. Glassy ones have 0.15 to 0.4 of it, and some lie between.", "The hybrid's gaps of these glasses can miss those of real films by about 2 eV either way. Silica's is 9.9 eV against a measured 8.9 (Afanas'ev and Stesmans, 2000), and MgO's barriers on GaN are 2.3 eV for holes and 0.1 for electrons, against a measured 1.2 and 2.8 (Supardan and colleagues, 2019)."], "quench_ps": 15.0, "partly_crystallised": false, "density_g_cm3": 4.457, "optical_permittivity_zz": 3.165, "gap_ev": {"r2scan": 2.283, "hse06": 3.505, "dielectric_dependent_pbe0": 4.918, "dielectric_dependent_pbe0_with_vibrations": 4.742}, "cations": {"Ge": {"anions_around": 4.12, "median_bond_angstrom": 1.76}, "Zn": {"anions_around": 4.04, "median_bond_angstrom": 1.966}}, "largest_force_left_ev_angstrom": 0.02, "structure_from_learned_potential": {"lattice_angstrom": [[12.034, 0.0, 0.0], [0.0, 12.034, 0.0], [0.0, 0.0, 12.034]], "sites_fractional": [["Ge", 0.7831, 0.7032, 0.5609], ["O", 0.4207, 0.8304, 0.1233], ["O", 0.2133, 0.7625, 0.8319], ["O", 0.4302, 0.2159, 0.0083], ["Zn", 0.0373, 0.9039, 0.0431], ["Ge", 0.9462, 0.3438, 0.194], ["O", 0.3226, 0.2992, 0.8187], ["Zn", 0.6746, 0.3589, 0.9988], ["Zn", 0.0019, 0.3749, 0.4699], ["Zn", 0.5131, 0.0891, 0.5525], ["Zn", 0.4447, 0.9531, 0.0143], ["O", 0.4543, 0.1827, 0.44], ["O", 0.5057, 0.2105, 0.6707], ["O", 0.7589, 0.2437, 0.9095], ["O", 0.5353, 0.0311, 0.1261], ["Ge", 0.2329, 0.06, 0.935], ["Zn", 0.8151, 0.4667, 0.6565], ["O", 0.1724, 0.4392, 0.7724], ["Ge", 0.9727, 0.7373, 0.3834], ["Zn", 0.4744, 0.9729, 0.7799], ["O", 0.9146, 0.3179, 0.3364], ["Zn", 0.3775, 0.733, 0.3468], ["O", 0.2383, 0.7549, 0.2822], ["O", 0.8157, 0.0428, 0.2478], ["O", 0.8285, 0.1612, 0.4844], ["O", 0.6488, 0.404, 0.7166], ["O", 0.1536, 0.1751, 0.9733], ["Zn", 0.914, 0.717, 0.8755], ["O", 0.8124, 0.8443, 0.5928], ["O", 0.1918, 0.9396, 0.6752], ["Zn", 0.2042, 0.1949, 0.5277], ["O", 0.2784, 0.4039, 0.0203], ["O", 0.6446, 0.2384, 0.1028], ["Zn", 0.181, 0.3245, 0.914], ["O", 0.0753, 0.7189, 0.4874], ["O", 0.5422, 0.4616, 0.345], ["O", 0.2949, 0.0052, 0.0524], ["O", 0.2329, 0.603, 0.6172], ["O", 0.6998, 0.2451, 0.3237], ["Ge", 0.5368, 0.4721, 0.7832], ["Zn", 0.5655, 0.5935, 0.4355], ["O", 0.6255, 0.0096, 0.4684], ["O", 0.9326, 0.8729, 0.3522], ["Zn", 0.0082, 0.5236, 0.0316], ["Ge", 0.1302, 0.8726, 0.7857], ["Ge", 0.5168, 0.1753, 0.1233], ["Zn", 0.4429, 0.1883, 0.8225], ["Ge", 0.6391, 0.2656, 0.6583], ["Ge", 0.3016, 0.9443, 0.5795], ["Zn", 0.6038, 0.8581, 0.4617], ["O", 0.3082, 0.812, 0.5169], ["O", 0.3451, 0.0118, 0.2825], ["O", 0.2729, 0.0566, 0.4971], ["O", 0.6464, 0.7097, 0.5039], ["O", 0.0337, 0.3887, 0.9281], ["O", 0.4421, 0.2255, 0.2386], ["Ge", 0.8852, 0.9257, 0.6881], ["O", 0.0378, 0.016, 0.1641], ["O", 0.0491, 0.2343, 0.5472], ["Ge", 0.4583, 0.6982, 0.0784], ["Ge", 0.3587, 0.7451, 0.8484], ["O", 0.4087, 0.719, 0.7127], ["O", 0.4126, 0.6242, 0.4733], ["O", 0.0125, 0.679, 0.2586], ["O", 0.7333, 0.4988, 0.9574], ["Ge", 0.0287, 0.4811, 0.7881], ["Ge", 0.6714, 0.6258, 0.9318], ["O", 0.9901, 0.8357, 0.7528], ["Ge", 0.4125, 0.3627, 0.0026], ["Ge", 0.3459, 0.6868, 0.586], ["O", 0.8476, 0.4024, 0.5131], ["O", 0.752, 0.7367, 0.8871], ["O", 0.3755, 0.6545, 0.9629], ["O", 0.4397, 0.9631, 0.6275], ["Zn", 0.2577, 0.392, 0.4208], ["O", 0.1191, 0.9672, 0.8978], ["Zn", 0.8944, 0.3169, 0.8997], ["O", 0.569, 0.6042, 0.826], ["Ge", 0.3523, 0.1449, 0.3421], ["Ge", 0.7871, 0.297, 0.4309], ["O", 0.5191, 0.3829, 0.9005], ["Zn", 0.7769, 0.1359, 0.11], ["Zn", 0.2002, 0.4295, 0.1641], ["O", 0.7996, 0.977, 0.793], ["O", 0.092, 0.3156, 0.185], ["Ge", 0.2963, 0.3908, 0.7079], ["O", 0.1185, 0.4802, 0.451], ["Ge", 0.1053, 0.5898, 0.5489], ["Ge", 0.9512, 0.9995, 0.2817], ["O", 0.0072, 0.5936, 0.882], ["Ge", 0.4457, 0.4816, 0.2367], ["O", 0.3127, 0.4472, 0.2808], ["Ge", 0.1407, 0.6977, 0.1894], ["O", 0.2407, 0.2344, 0.368], ["O", 0.8592, 0.6664, 0.4406], ["O", 0.4157, 0.4786, 0.7026], ["O", 0.9078, 0.4694, 0.1409], ["Zn", 0.4889, 0.9349, 0.2479], ["O", 0.6543, 0.3018, 0.5181], ["O", 0.1454, 0.5731, 0.1159], ["Zn", 0.5529, 0.2918, 0.3755], ["O", 0.3326, 0.0647, 0.8309], ["O", 0.7336, 0.1688, 0.7089], ["O", 0.4926, 0.4229, 0.1118], ["O", 0.4448, 0.8572, 0.8845], ["Zn", 0.2618, 0.9034, 0.1806], ["O", 0.2759, 0.3368, 0.576], ["O", 0.7831, 0.6176, 0.6727], ["O", 0.0122, 0.5521, 0.6517], ["Ge", 0.7197, 0.1081, 0.8509], ["O", 0.9135, 0.3942, 0.7567], ["O", 0.4332, 0.6243, 0.2045], ["Ge", 0.9657, 0.121, 0.5118], ["O", 0.511, 0.816, 0.3426], ["O", 0.021, 0.0754, 0.3852], ["O", 0.9087, 0.2298, 0.1063], ["O", 0.9664, 0.0236, 0.6191], ["Zn", 0.7214, 0.0823, 0.3713], ["O", 0.572, 0.0789, 0.8533], ["Zn", 0.0667, 0.1696, 0.1102], ["Zn", 0.7836, 0.8895, 0.9503], ["O", 0.9193, 0.8246, 0.992], ["O", 0.7502, 0.0391, 0.9836], ["O", 0.1526, 0.8114, 0.099], ["O", 0.5984, 0.6823, 0.0481]]}, "structure_after_r2scan": {"lattice_angstrom": [[12.177, -0.069, 0.104], [-0.069, 11.897, -0.049], [0.104, -0.049, 11.961]], "sites_fractional": [["Ge", 0.7815, 0.7033, 0.5648], ["O", 0.4191, 0.8313, 0.1265], ["O", 0.2116, 0.7593, 0.8345], ["O", 0.4343, 0.2148, 0.0075], ["Zn", 0.0381, 0.8959, 0.0442], ["Ge", 0.9461, 0.3476, 0.1896], ["O", 0.3221, 0.2952, 0.8149], ["Zn", 0.6753, 0.36, 0.9923], ["Zn", 0.0004, 0.3785, 0.4648], ["Zn", 0.509, 0.0924, 0.5514], ["Zn", 0.4448, 0.955, 0.0163], ["O", 0.4534, 0.1878, 0.44], ["O", 0.5065, 0.2128, 0.6717], ["O", 0.7609, 0.243, 0.9072], ["O", 0.5379, 0.0311, 0.128], ["Ge", 0.2349, 0.0578, 0.9365], ["Zn", 0.8243, 0.4654, 0.6621], ["O", 0.1761, 0.4409, 0.7734], ["Ge", 0.9667, 0.7359, 0.3848], ["Zn", 0.4758, 0.9692, 0.7786], ["O", 0.9118, 0.321, 0.332], ["Zn", 0.3784, 0.7324, 0.3474], ["O", 0.2384, 0.7506, 0.2905], ["O", 0.8152, 0.0439, 0.2453], ["O", 0.8276, 0.1603, 0.482], ["O", 0.6492, 0.4066, 0.7156], ["O", 0.1564, 0.1745, 0.973], ["Zn", 0.9077, 0.7111, 0.8693], ["O", 0.8146, 0.8465, 0.5927], ["O", 0.1911, 0.9385, 0.6765], ["Zn", 0.1984, 0.1943, 0.5231], ["O", 0.2823, 0.4021, 0.0218], ["O", 0.6459, 0.2418, 0.1013], ["Zn", 0.1851, 0.325, 0.9136], ["O", 0.0627, 0.721, 0.4936], ["O", 0.542, 0.4643, 0.3449], ["O", 0.2962, 0.0072, 0.0549], ["O", 0.227, 0.6064, 0.6163], ["O", 0.7007, 0.2458, 0.3218], ["Ge", 0.535, 0.4737, 0.779], ["Zn", 0.5645, 0.5969, 0.4379], ["O", 0.6195, 0.0106, 0.4651], ["O", 0.9267, 0.8705, 0.3472], ["Zn", 0.0153, 0.5297, 0.0301], ["Ge", 0.1298, 0.8689, 0.7871], ["Ge", 0.5197, 0.1762, 0.1224], ["Zn", 0.4436, 0.1863, 0.8232], ["Ge", 0.6402, 0.2656, 0.6589], ["Ge", 0.3012, 0.9449, 0.5808], ["Zn", 0.6005, 0.8566, 0.4696], ["O", 0.3079, 0.8115, 0.516], ["O", 0.3507, 0.0105, 0.2853], ["O", 0.2736, 0.058, 0.4994], ["O", 0.6437, 0.7089, 0.517], ["O", 0.0395, 0.3883, 0.9302], ["O", 0.4431, 0.2287, 0.2368], ["Ge", 0.8899, 0.9267, 0.688], ["O", 0.0334, 0.0164, 0.1601], ["O", 0.0467, 0.238, 0.5428], ["Ge", 0.4557, 0.6986, 0.0778], ["Ge", 0.3552, 0.7432, 0.8504], ["O", 0.405, 0.7192, 0.7129], ["O", 0.4118, 0.6214, 0.4748], ["O", 0.0146, 0.6728, 0.2633], ["O", 0.7291, 0.5036, 0.9556], ["Ge", 0.0316, 0.4758, 0.7899], ["Ge", 0.6676, 0.6298, 0.9286], ["O", 0.9909, 0.8349, 0.7517], ["Ge", 0.4152, 0.363, 0.0033], ["Ge", 0.3432, 0.6864, 0.5862], ["O", 0.8489, 0.4023, 0.5144], ["O", 0.7504, 0.7407, 0.8837], ["O", 0.372, 0.6516, 0.9647], ["O", 0.4385, 0.9624, 0.6263], ["Zn", 0.2568, 0.3933, 0.4207], ["O", 0.121, 0.9635, 0.9015], ["Zn", 0.9004, 0.3117, 0.9119], ["O", 0.5672, 0.6079, 0.8226], ["Ge", 0.3551, 0.1475, 0.3406], ["Ge", 0.7873, 0.2976, 0.4296], ["O", 0.5173, 0.3837, 0.8967], ["Zn", 0.7766, 0.1386, 0.1091], ["Zn", 0.2022, 0.4287, 0.1656], ["O", 0.8064, 0.98, 0.7948], ["O", 0.0895, 0.3171, 0.1846], ["Ge", 0.2967, 0.389, 0.7063], ["O", 0.1187, 0.4838, 0.4437], ["Ge", 0.1027, 0.5904, 0.5471], ["Ge", 0.9476, 0.9993, 0.2788], ["O", 0.0092, 0.5949, 0.8785], ["Ge", 0.4467, 0.4817, 0.2377], ["O", 0.3142, 0.4465, 0.2805], ["Ge", 0.1432, 0.6961, 0.1962], ["O", 0.2412, 0.233, 0.3637], ["O", 0.8504, 0.6659, 0.4385], ["O", 0.4156, 0.4788, 0.6994], ["O", 0.9085, 0.4726, 0.1342], ["Zn", 0.4931, 0.932, 0.2513], ["O", 0.6561, 0.3014, 0.5177], ["O", 0.1494, 0.5731, 0.1165], ["Zn", 0.5559, 0.2955, 0.3764], ["O", 0.3342, 0.0606, 0.8309], ["O", 0.7306, 0.166, 0.7071], ["O", 0.495, 0.4249, 0.1106], ["O", 0.4426, 0.8555, 0.8864], ["Zn", 0.2637, 0.9065, 0.1858], ["O", 0.2727, 0.3372, 0.5734], ["O", 0.7926, 0.6194, 0.6778], ["O", 0.0135, 0.5391, 0.6493], ["Ge", 0.7192, 0.1059, 0.8507], ["O", 0.9142, 0.3893, 0.7653], ["O", 0.4329, 0.625, 0.2051], ["Ge", 0.963, 0.1232, 0.5095], ["O", 0.5148, 0.8113, 0.3463], ["O", 0.0183, 0.0747, 0.3823], ["O", 0.9095, 0.2333, 0.0973], ["O", 0.9696, 0.027, 0.6185], ["Zn", 0.7185, 0.0813, 0.369], ["O", 0.5727, 0.0754, 0.8531], ["Zn", 0.0663, 0.1698, 0.108], ["Zn", 0.79, 0.8907, 0.9528], ["O", 0.9203, 0.8187, 0.9909], ["O", 0.7457, 0.0379, 0.9851], ["O", 0.1528, 0.8142, 0.1096], ["O", 0.5942, 0.6875, 0.0452]]}, "run_times": ["r²SCAN and HSE06 on the channel's crystal in our DFT code (8 atoms): 8 s on 16 vCPUs (Intel Xeon).", "melt, quench and vibrations of the glass with PET-MAD, 6 runs (125 atoms): 2,520 to 3,848 s each on 4 vCPUs (AMD EPYC).", "r²SCAN relaxation of the glass in our DFT code, 6 runs (125 atoms): 154 to 912 s each on 16 vCPUs (AMD EPYC, Intel Xeon).", "levels of the glass in our DFT code, once with HSE06 and twice with dielectric-dependent PBE0, 6 runs (125 atoms): 476 to 1,098 s each on 16 vCPUs (AMD EPYC, Intel Xeon).", "melt and quench of the insulator on the channel with PET-MAD, 10 runs (295 atoms): 1,031 to 1,804 s each on 16 vCPUs (AMD EPYC, Intel Xeon).", "r²SCAN relaxation of the stack in our DFT code, 10 runs (391 atoms): 221 to 898 s each on 16 vCPUs (AMD EPYC, Intel Xeon)."]}